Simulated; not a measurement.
{"formula": "Y2ZnO4", "space_group": "C2/m", "property": "point defect", "of": {"defect": "interstitial O"}, "method": {"name": "HSE06 supercell at one k-point, with the atoms held where r²SCAN left them after a search in PBEsol, and corrected for its size", "program": "VASP 6.6.1, with our DFT code for the band gap and the permittivities, and pydefect 0.10.1 for the correction", "known_error": "This sort of defect wasn't checked systematically, but donors' levels deeper than 0.1 eV were 0.3 eV from measured ones on average, and anion vacancies' 0.5 eV; it binds localised holes less deeply than our study in r²SCAN, by up to 2 eV in the widest gaps."}, "notes": ["Charges from +2 to −2 were calculated, in a supercell of 70 atoms whose images lie 9.7 Å apart. There, at one mean-value k-point, away from Γ, VASP relaxed 16 defect structures with PBEsol, and then, with r²SCAN, the best at each charge that the defect held. A relaxation stops, often at its first step in the second functional, once it is predicted to gain under 4 meV more in the first or 8 meV in the second, and that gain is counted. One that runs out of steps may have up to 50 meV left. The size correction (after Kumagai and Oba) uses a static permittivity of 11 to 25 by axis.", "VASP then ran HSE06 on six of the defect's structures and on the perfect cell, with the atoms held. Those are the states that were stable in r²SCAN or might become so, and the hybrid hasn't tested any other charge. The valence-band top is the perfect cell's highest level, moved by r²SCAN's step from its k-point to the true top, and the gap of 4.6 eV is HSE06's by our DFT code.", "Only its likeliest places were calculated, so a lower one may have been missed. Only the nearest neighbours are listed, so longer bonds may be left out.", "The remaining notes are on the crystal's structure and ground state.", "The gap in r²SCAN is typically 20 to 30% too narrow, by our tests."], "caution": "Some of these results are doubtful; see the notes after them.", "values": {"host_band_gap_eV": 4.63, "stable_charges": [2, 0, -2], "transition_levels": [{"charges": "+2/0", "above_valence_band_eV": 0.56, "below_conduction_band_eV": 4.07}, {"charges": "0/-2", "above_valence_band_eV": 1.28, "below_conduction_band_eV": 3.35}]}, "structure": {"cell": {"a": 13.357, "b": 3.541, "c": 9.724, "beta": 121.08}, "sites": [["Y", "4i", 0.1132, 0, 0.4517], ["Y", "4i", 0.3433, 0, 0.1874], ["Zn", "4i", 0.349, 0, 0.7898], ["O", "4i", 0.0809, 0, 0.6544], ["O", "4i", 0.2548, 0, 0.3677], ["O", "4i", 0.298, 0, 0.9326], ["O", "4i", 0.4546, 0, 0.7211]], "relaxed_in": "r²SCAN", "starting_structure": "a guess, made by putting other elements into another crystal's structure, and relaxing or resizing it with learned potentials"}, "ground_state": {"method": "r²SCAN", "program": "our DFT code", "energy_above_hull_meV_per_atom": 63, "magnetic_order": "none"}, "notes_on_the_results": {"notes": ["As the Fermi level rises through the gap, the defect's charge goes from +2 to 0, then −2. (+2/0) lies 0.56 eV above the valence-band top and 4.07 eV below the conduction-band bottom. It takes more than one electron at once (negative U), and there the charge +1 lies 1.01 eV higher. (0/−2) lies 1.28 eV above the valence-band top and 3.35 eV below the conduction-band bottom. It takes more than one electron at once (negative U), and there the charge −1 lies 0.13 eV higher.", "Counting from the valence-band top, the study from r²SCAN's energies, in the same gap, has (+2/0) at 0.48 eV; (0/−1) unsettled at 0.77 eV; (−1/−2) at 1.51 eV. That study's energy at a charge of −1 isn't plain r²SCAN's, whose self-interaction tends to spread a carrier. The trapped hole's energy is taken from its orbital, as calculated in the same structure without that carrier.", "At a charge of −2, it has 4 Zn at 2.02 Å. At a charge of 0, it has 1 O at 1.56 Å, and one O atom has moved 0.9 Å away from it. At a charge of +2, it has 2 O at 1.49 Å.", "At a charge of +2, HSE06 leaves a force of 1.3 eV/Å, net of any in the perfect cell, on an atom, so that state might gain up to some tenths of an eV by relaxing. With self-interaction taken out, the study in r²SCAN traps a hole 1.51 eV from the valence-band top, at a charge of −1. Methods can differ by half an eV or more on such a carrier, even on one structure.", "In the study in r²SCAN, the last hole at a charge of +2 is bound hardly more deeply, if at all, than one that traps itself in the perfect crystal, which gains 0.57 eV with its self-interaction avoided. So it may belong or pass to the host, and that charge may not be stable. HSE06 often makes so wide a gap too narrow, by a few tenths of an eV or, in the widest, by over 2 eV, so levels may lie further from one edge or both than is given, and one just inside the true gap may be missed."]}, "run_times": {"this_property": ["Our DFT code, r²SCAN single point (14 atoms, 54 k-points): 9 s on 4 vCPUs (Intel Xeon).", "Our DFT code, HSE06 single point with band energies (14 atoms, 36 k-points, bands at 2 k-points): 43 s on 16 vCPUs (Intel Xeon).", "Our DFT code, r²SCAN single point with band energies (14 atoms, 108 k-points, bands at 4 k-points): 16 s on 4 vCPUs (Intel Xeon).", "Our DFT code, r²SCAN DFPT Γ-point phonons, permittivity and Born charges with their ground state (14 atoms, 54 k-points, further k-points of its own for the field's response): 34 s on 16 vCPUs (AMD EPYC).", "pydefect, finite-size charge corrections, 27 runs: 2 to 8 s each on 4 vCPUs, summing to 82 s.", "Its runs, timed or not, include those on the perfect crystal, and the semilocal search for the defect's structures."]}}